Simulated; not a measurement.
{"property": "binding of a point defect to a dislocation", "host": "InP", "host_structure": "zinc-blende", "dislocation": "Lomer edge dislocation", "burgers_vector": "1/2⟨110⟩, 4.18 Å long", "line": "⟨110⟩", "glide_plane": "{001}", "core": "P core", "form": "5/7 ring (rings as seen along the line)", "defect": "interstitial F", "series": ["Interstitials at the Lomer edge dislocation (P core) in InP, by defect", "Interstitial F at the dislocations of InP, by dislocation"], "definition": "The defect's energy in the perfect crystal less that at its best place found at the core, each over the same cell without it, so that a positive value means attraction. The defect is defined by the atoms added and removed, and may take any shape. The main value has the Fermi level at the middle of each method's own gap, and on each side the charge that HSE06 makes stable there, among those found. The cores' own bands keep their filling.", "cell": "A periodic cell of 560 atoms, 16.7 Å long along the line, has two straight dislocations of opposite sign. Each lies 21 Å from the nearest other, and the cell was strained to cancel its mean stress, except along the line. The two cores are chemically unlike, and can carry opposite charges, which shifts each one's electrostatic potential. One dislocation takes the defect.", "method": "Plane-wave PAW DFT in our DFT code, at 0 K, with no vibrations or spin–orbit coupling. Every run has a cutoff of 330 eV (the middle of its fade, and below the program's default for many elements) and Gaussian smearing of 0.01 eV. r²SCAN relaxed the structures, at its own lattice. The values in HSE06 and a dielectric-dependent r²SCAN hybrid (10.3% exact exchange, which is 1/ε∞ in r²SCAN) are single points on those. Each supercell's energy follows our DFT code's search for lower electronic states, magnetic ones included. The reference is a perfect supercell of 576 atoms with the same length along the line. Forces are under 0.02 eV/Å, at the k-point (¼, ¼, ¼). Charged cells have Kumagai and Oba's correction, with r²SCAN's static permittivity (a mean of 12.7), and the two cells are aligned by the potential at the atoms farthest from the cores. A charge counts only where our own test finds its carriers bound to the defect, and not spread through the cell or along a core. A carrier that only a hybrid's own relaxation would trap is missed.", "search": "At the core the learned potential PET-MAD made 96 relaxations, from unlike hollows and other places and from random leaps. At each charge of the main search another learned potential relaxed 76 starts. DFT relaxed 8 structures: the lowest of those, and at other charges its own lowest and some with a bond opened. The perfect crystal was searched likewise, with 6 in DFT.", "known_errors": "This kind of calculation missed its small check against measurements. In Si, r²SCAN binds neutral O 44% and neutral B 90% more strongly than measured, and neutral Au 53% more weakly, though measurements average over sites. A weaker check of sites, mostly against images of nitride alloys, passed with 9 of 10: in eight cases in GaN, AlN and diamond (four from one experiment) r²SCAN puts the solute on the observed side of the core, as its size alone would, and in GaN it picks the dislocation that gathers more Al, but not the one that gathers more Mg. Binding energies in other hosts, and the charge levels, are unchecked. In 15 repeats, a cell with 1.8 times the atoms changed r²SCAN's binding by 0.025 eV (3%) on average, and by up to 0.08 eV (20%) for a charged dopant in GaAs. In 5, a longer line changed it by 0.016 eV (1%) on average. In 29 random cases, two searches from different seeds, one twice as wide and neither with exchanges of atoms, gave main values within 0.05 eV in 25. For a vacancy and an interstitial in SiC they differed by 0.6 and 0.7 eV (19 and 66%). In 6 cases the energy at some charge differed by over 0.1 eV, so the other charges and the levels are less sure. On 67 bindings in 14 semiconductors, r²SCAN in VASP differed by 0.024 eV (2%) on average, and at most by 0.18 eV (43%), for Cu in InP. That leaves out five in which VASP ended in another spin state, and those in which it gave no value. In 58 tests of r²SCAN, PBEsol and RPBE on small cells, these settings gave forces within 0.5% of those at 600 eV with the default cores.", "doubts": ["A charged defect's binding here includes the electrostatic potential of a charged line, which depends on the distance to the other core, and in a real crystal on its screening.", "Some of these results are doubtful; see the notes after them."], "charge": {"at_the_core": -1, "in_the_perfect_crystal": -1}, "binding_energy_eV": {"r²SCAN": 0.92, "HSE06": 0.98, "dielectric-dependent r²SCAN hybrid": 0.97}, "agreement": "All find attraction. They span 0.06 eV, or 6% of their mean size.", "by_charge": {"+1": {"r²SCAN at the core": "changes the other dislocation's bonds, probably by passing carriers to it", "r²SCAN in the perfect crystal": "1 P at 1.68 Å, 0.0 μB"}, "0": {"r²SCAN at the core": "changes the other dislocation's bonds, probably by passing carriers to it", "r²SCAN in the perfect crystal": "leaves holes in a band"}, "−1": {"r²SCAN at the core": "4 In at 2.30–2.72 Å, 0.0 μB", "r²SCAN in the perfect crystal": "4 In at 2.41 Å, 0.0 μB", "binding_eV": {"r²SCAN": 0.92, "HSE06": 0.98}}, "−3": {"r²SCAN at the core": "leaves electrons in a band", "r²SCAN in the perfect crystal": "not calculated"}}, "charge_levels": {"about": "Transitions between the charges that count, in eV above the perfect crystal's valence edge, so with no shallow, hydrogen-like ones. HSE06 has only the charges that r²SCAN makes stable, or nearly so, in or near its gap, at the core or in the crystal. The core's are given only within the window in which the clean core stays neutral, as judged by the clean array's bands and by opening a bond to trap two carriers.", "r²SCAN": {"crystal's_gap": 1.03, "in_the_perfect_crystal": "none found", "window": [0.37, 0.61], "at_the_core": "none found", "binding_eV_with_the_Fermi_level_at_the_window's_ends": [0.92, 0.92]}, "HSE06": {"crystal's_gap": 1.36, "in_the_perfect_crystal": {"+1/−1": 0.38}, "window": [0.44, 0.91], "at_the_core": "none found", "binding_eV_with_the_Fermi_level_at_the_window's_ends": [0.98, 0.98]}}, "by_place": {"about": "r²SCAN's binding at each unlike place that it relaxed, with the charge −1 there and in the perfect crystal. ", "columns": ["x from the core's middle (Å)", "y", "the clean site's volume (% over the crystal's)", "nearest atoms", "binding (eV)"], "rows": [[0.0, -2.8, 10.5, "4 In at 2.30–2.72 Å", 0.92], [4.5, -3.3, 4.0, "4 In at 2.23–2.77 Å", 0.59], [3.1, -0.4, 2.5, "4 In at 2.29–2.86 Å", 0.47]]}, "structures_in_r²SCAN": {"about": "Of the main states. Atoms are given in Å from the guest, with z along the line, and at the core y normal to {001}. The crystal's nearest neighbours are 2.56 Å apart. An interstitial's clean site is the six nearest atoms of the clean cell. A Löwdin charge depends on its basis, and suits only a comparison of the two places.", "clean_core": {"period_ang": 4.18, "in_8.35_ang_of_line": {"rings_of_3_4_5_or_7_atoms": {"5": 4, "7": 4}, "atoms_without_their_four_usual_neighbours": {"P bonded to 3 In and 1 P": 4}}, "shortest_and_longest_bonds_ang": {"In–P": [2.47, 2.72], "P–P": [2.23, 2.23]}, "least_and_greatest_bond_angle_deg": [92, 129]}, "at_the_core": {"ang_from_the_core's_middle": 2.8, "side": "away from the extra half-plane (stretched)", "clean_site's_Voronoi_volume_percent_over_the_crystal's": 10.5, "electron's_potential_energy_at_the_clean_site_over_the_far_atoms'_eV": -0.54, "nearest_atoms": "4 In at 2.30–2.72 Å", "host_atoms_that_moved_over_0.3_bonds": 0, "Lowdin_charge_e": -0.54, "moment_added_to_the_cell_muB": 0.0, "charge_correction_eV": 0.05, "atoms": ["F 0.00 0.00 0.00", "In 2.14 0.84 0.00", "In -2.14 0.85 0.00", "In 0.00 -1.77 2.07", "In 0.00 -1.77 -2.07", "P -2.33 -0.44 2.18", "P -2.33 -0.44 -2.18", "P 2.33 -0.44 2.18", "P 2.33 -0.44 -2.18", "P 0.00 -3.36 0.00", "P 1.12 3.17 0.00", "P -1.11 3.17 0.00"]}, "in_the_perfect_crystal": {"nearest_atoms": "4 In at 2.41 Å", "host_atoms_that_moved_over_0.3_bonds": 0, "Lowdin_charge_e": -0.54, "moment_added_to_the_cell_muB": 0.0, "charge_correction_eV": 0.06, "atoms": ["F 0.00 0.00 0.00", "In 0.00 2.41 0.00", "In -2.27 -0.80 0.00", "In 1.14 -0.80 -1.97", "In 1.14 -0.81 1.97", "P 1.24 1.75 2.15", "P -1.24 -1.75 -2.15", "P 1.24 1.75 -2.15", "P -1.24 -1.75 2.15", "P 2.48 -1.75 0.00", "P -2.48 1.75 0.00"]}}, "notes_on_the_results": {"doubts": ["So whatever happens over about 5 Å from a core may owe more to the cell than to a lone dislocation."]}, "run_times": ["r²SCAN relaxation of the host alone in the dipole's cell, with a search for lower electronic states, in our DFT code (560 atoms): 52 s on one H200.", "a search of a defect's sites and shapes, with the learned potential PET-MAD, 2 runs (560 to 576 atoms): 221 to 576 s each on 16 vCPUs (AMD EPYC, Intel Xeon).", "r²SCAN relaxation of the defect in the dipole's cell, with a search for lower electronic states, in our DFT code, 8 runs (561 atoms): 49 to 123 s each on one H100.", "relaxations with a learned potential, and not DFT, 9 runs (561 to 577 atoms): 7 to 21 s each on one shared H100.", "HSE06 single point of the defect in the dipole's cell, with a search for lower electronic states, in our DFT code (561 atoms): 118 s on one H100.", "HSE06 single point of the host alone in the dipole's cell, with a search for lower electronic states, in our DFT code (560 atoms): 99 s on one H200.", "r²SCAN relaxation of carriers that the clean core traps, in the dipole's cell, with a search for lower electronic states, in our DFT code, 2 runs (560 atoms): 76 to 107 s each on one H200.", "dielectric-dependent r²SCAN hybrid single point of the defect in the dipole's cell, with a search for lower electronic states, in our DFT code (561 atoms): 149 s on one H100.", "dielectric-dependent r²SCAN hybrid single point of the host alone in the dipole's cell, with a search for lower electronic states, in our DFT code (560 atoms): 132 s on one H200.", "r²SCAN relaxation of the host alone in the perfect supercell, with a search for lower electronic states, in our DFT code (576 atoms): 46 s on one H100.", "r²SCAN relaxation of the defect in the perfect supercell, with a search for lower electronic states, in our DFT code, 6 runs (577 atoms): 50 to 100 s each on one H100.", "HSE06 single point of the defect in the perfect supercell, with a search for lower electronic states, in our DFT code, 2 runs (577 atoms): 124 to 135 s each on one H100.", "HSE06 single point of the host alone in the perfect supercell, with a search for lower electronic states, in our DFT code (576 atoms): 111 s on one H200.", "dielectric-dependent r²SCAN hybrid single point of the defect in the perfect supercell, with a search for lower electronic states, in our DFT code (577 atoms): 168 s on one H100.", "dielectric-dependent r²SCAN hybrid single point of the host alone in the perfect supercell, with a search for lower electronic states, in our DFT code (576 atoms): 148 s on one H200."]}